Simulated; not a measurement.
{"formula": "Ca3Ag2Ga7", "space_group": "R-3m", "property": "Bader charges", "method": {"name": "r²SCAN, with Bader's analysis of the density", "program": "our DFT code", "known_error": "In our tests on over 100 crystals, our DFT code's and VASP's mean charges of an element differed by 0.01 e in the median, and by about 0.3 e at most, in perchlorates, where our DFT code's match a calculation with all the electrons."}, "notes": ["Sites are numbered by element in the order of the structure's list, and are given only where an element's atoms differ by 0.05 e or more.", "A Bader charge is not an oxidation state: in a salt it's usually smaller, and in an alloy it also counts how the atoms share the space.", "Our own script averages the atoms' charges, and gives any maximum of the density on a bond between two like atoms of a non-metal or metalloid to those atoms.", "Electrons between the atoms, as in an electride, count as an atom's unless the density has a maximum there."], "values": {"mean_charges_e": {"Ca": 1.34, "Ag": -0.52, "Ga": -0.42}, "charges_of_unlike_sites_e": {"Ca1": 1.41, "Ca2": 1.3, "Ga1": -0.49, "Ga2": -0.41}, "mean_basin_volumes_Å3": {"Ca": 14.5, "Ag": 21.3, "Ga": 21.4}}, "structure": {"cell": {"a": 5.553, "c": 26.549}, "sites": [["Ca", "3a", 0, 0, 0], ["Ca", "6c", 0, 0, 0.1424], ["Ag", "6c", 0, 0, 0.3371], ["Ga", "3b", 0, 0, 0.5], ["Ga", "18h", 0.1614, 0.8386, 0.2498]], "relaxed_in": "r²SCAN", "starting_structure": "a calculated one from the Alexandria database"}, "ground_state": {"method": "r²SCAN", "program": "our DFT code", "energy_above_hull_meV_per_atom": 79, "magnetic_order": "none"}, "run_times": {"this_property": ["Our DFT code, r²SCAN single point with Bader charges (12 atoms, 392 k-points): 27 s on 4 vCPUs (AMD EPYC)."]}}